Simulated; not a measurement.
{"formula": "KErP2S7", "space_group": "P2_1/c", "property": "orbital make-up of the electronic states", "method": {"name": "r²SCAN, with Löwdin's projections of the states", "program": "our DFT code", "known_error": "In our tests on 61 crystals, our DFT code and VASP agreed within 0.05 eV on a centre and 1 point on a share nine times in ten, but another choice of orbitals often changes a share by 10 to 60% of itself, and typically moves a centre by 0.1 eV, or by 0.3 for an early metal's d and 0.7 for a metal's p."}, "notes": ["Our DFT code projects the states on free atoms' orbitals, made orthogonal by Löwdin's method, and our own script averages over energy, so counts and shares are approximate.", "A shell's centre is the mean energy of the middle 80% of its filled states, over all its element's atoms, and its marks are the means around their 10% and 90% points. Its count includes its share of the bonds, so a formally empty shell has one too.", "Energies are from the valence-band top, and states are counted down to −17 eV. A shell may have gaps between its marks, so its centre is a mean and needn't be a level. Weight in a distant band can pull a mark far out, and the centre too.", "The shares of the highest filled and the lowest empty state are means over any states that are degenerate with them. Those within 0.3 eV can differ, since a flatter band nearby can outweigh that state.", "The rest of the states lies in shells that aren't named, such as most elements' outer s, or in no orbital, as between the atoms. Most metals' empty p shells aren't projected on, so their neighbours' counts and shares take in part of that weight.", "The d shell of Er is wide enough to take in part of the neighbours' states, so its weight in the filled states can be too high.", "The remaining notes are on the crystal's structure and ground state.", "Er is calculated as trivalent, with its 4f electrons held in the core, so their moment and levels are left out. Its PAW file is pslibrary's, regenerated with an added f projector that was set by agreement with VASP.", "The gap in r²SCAN is usually too narrow, but the 4f levels that are left out, above all Pr's and Tb's, can really lie inside a wide gap, and make the real one narrower still."], "values": {"filled_shells": {"K 3p": {"electrons_per_atom": 6.0, "centre_eV": -12.89, "lower_mark_eV": -13.0, "upper_mark_eV": -12.6}, "Er 5d": {"electrons_per_atom": 1.8, "centre_eV": null, "lower_mark_eV": null, "upper_mark_eV": -0.7}, "P 3p": {"electrons_per_atom": 2.8, "centre_eV": null, "lower_mark_eV": null, "upper_mark_eV": -3.7}, "S 3p": {"electrons_per_atom": 4.6, "centre_eV": -2.16, "lower_mark_eV": -5.7, "upper_mark_eV": -0.4}}, "shares_within_0.3_eV_of_the_valence_band_top_percent": {"S 3p": 95, "Er 5d": 2, "P 3p": 1, "the rest": 3}, "shares_within_0.3_eV_of_the_conduction_band_bottom_percent": {"S 3p": 41, "Er 5d": 16, "P 3p": 7, "the rest": 36}, "shares_of_the_highest_filled_state_percent": {"S 3p": 95, "Er 5d": 2, "P 3p": 1, "the rest": 3}, "shares_of_the_lowest_empty_state_percent": {"S 3p": 38, "Er 5d": 19, "P 3p": 8, "the rest": 35}}, "structure": {"cell": {"a": 9.577, "b": 12.34, "c": 8.977, "beta": 90.15}, "sites": [["K", "4e", 0.1093, 0.1901, 0.1294], ["Er", "4e", 0.3584, 0.6429, 0.6076], ["P", "4e", 0.2255, 0.6063, 0.976], ["P", "4e", 0.323, 0.0341, 0.8015], ["S", "4e", 0.1306, 0.7118, 0.1139], ["S", "4e", 0.1319, 0.5575, 0.7876], ["S", "4e", 0.1739, 0.5319, 0.4307], ["S", "4e", 0.2572, 0.0487, 0.5762], ["S", "4e", 0.3544, 0.1921, 0.8542], ["S", "4e", 0.4077, 0.6796, 0.9188], ["S", "4e", 0.5, 0.5545, 0.3211]], "relaxed_in": "r²SCAN", "starting_structure": "a calculated one from the Materials Project"}, "ground_state": {"method": "r²SCAN", "program": "our DFT code", "energy_above_hull_meV_per_atom": 0, "magnetic_order_without_4f_moments": "none"}, "notes_on_the_results": {"notes": ["Part of Er 5d lies far down, among the s bands, which pull its lower mark down to −12.1 eV, and can pull its centre too, which comes out at −3.22 eV, so neither is given as a value.", "Part of P 3p lies far down, among the s bands, which pull its lower mark down to −12.9 eV, and can pull its centre too, which comes out at −7.44 eV, so neither is given as a value.", "The highest energy at which K 3p holds most of the states is −12.85 eV, and the next band begins 0.15 eV above that."]}, "run_times": {"this_property": ["Our DFT code, r²SCAN single point with density of states (44 atoms, 3×3×3 k-mesh, 210-point k-mesh for the density of states): 3.0 min on 16 vCPUs (AMD EPYC)."]}}